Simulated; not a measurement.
{"formula": "Cs2Te", "space_group": "Pnma", "property": "Seebeck coefficient against doping and temperature", "of": {"carriers": "holes"}, "method": {"name": "Boltzmann equation at a constant relaxation time, on HSE06's bands with spin–orbit coupling, as our own script fitted them to its levels and r²SCAN's", "program": "The DFT code and BoltzTraP2 26.3.1", "known_error": "In our only tests with gaps over 1 eV in r²SCAN, on three oxides and TiCoSb, whose gaps reach 2.2 eV, it fell short of all 14 measured coefficients, typically by a third. Our checks add no k-points between the lines that a note describes, so a value can occasionally be off by several times what they show, above all where many bands cross near an edge, as in a supercell."}, "notes": ["Each mass is that of one parabolic band with as many holes and the same conductivity or Seebeck coefficient.", "The values without an axis are for grains of all orientations side by side.", "While one sign of carrier conducts, the coefficient depends on how the relaxation time changes with energy, and not on its length. The second set of values has scattering in proportion to the density of states, which in doped crystals missed measurements by more, nearly always falling short, and sometimes had the wrong sign.", "The highest power factor is sought among the dopings of 10¹⁷ to 10²¹ per cm³ that give the coefficient the carriers' own sign, and leave the Fermi level within 0.5 eV of the gap.", "Doping only moves the Fermi level in the static crystal's bands, which is crude at 10²¹ per cm³. Phonon drag and polarons are left out, and whether the crystal can be so doped or so heated isn't calculated.", "The remaining notes are on the crystal's structure and ground state.", "The gap in r²SCAN+rVV10 is typically 20 to 30% too narrow, by our tests.", "With spin–orbit coupling a gap in r²SCAN+rVV10 is usually too narrow, so it needn't be nearer the real one than the gap without."], "structure": {"cell": {"a": 8.351, "b": 6.056, "c": 11.527}, "sites": [["Cs", "4c", 0.0289, 0.25, 0.2012], ["Cs", "4c", 0.1921, 0.25, 0.5755], ["Te", "4c", 0.233, 0.25, 0.8969]], "relaxed_in": "r²SCAN+rVV10", "starting_structure": "a calculated one from the Materials Project"}, "values": {"net_doping_per_cm3": [1e+18, 1e+19, 1e+20, 1e+21], "seebeck_coefficient_microvolt_per_K": {"300 K": [568, 372, 197, 74], "600 K": [695, 497, 303, 126], "900 K": [755, 556, 359, 171]}, "seebeck_coefficient_with_scattering_by_density_of_states_microvolt_per_K": {"300 K": [473, 276, 94, -23], "600 K": [600, 402, 207, 33], "900 K": [670, 472, 275, 89]}, "seebeck_coefficient_by_axis_microvolt_per_K": {"a": {"300 K": [568, 373, 200, 80], "600 K": [694, 496, 301, 119], "900 K": [743, 545, 347, 154]}, "b": {"300 K": [555, 359, 178, 61], "600 K": [701, 503, 311, 158], "900 K": [794, 596, 400, 225]}, "c": {"300 K": [576, 381, 206, 64], "600 K": [696, 498, 303, 124], "900 K": [757, 559, 362, 174]}}, "conductivity_over_relaxation_time_1e18_per_ohm_m_s": {"300 K": [0.015, 0.15, 1.3, 6.5], "600 K": [0.0065, 0.065, 0.62, 4.3], "900 K": [0.0039, 0.039, 0.38, 3.1]}, "conductivity_over_relaxation_time_by_axis_1e18_per_ohm_m_s": {"a": {"300 K": [0.029, 0.29, 2.4, 13], "600 K": [0.013, 0.13, 1.2, 8.5], "900 K": [0.0075, 0.075, 0.73, 5.8]}, "b": {"300 K": [0.0077, 0.075, 0.63, 2.5], "600 K": [0.0031, 0.031, 0.29, 2.0], "900 K": [0.0021, 0.021, 0.2, 1.7]}, "c": {"300 K": [0.0081, 0.08, 0.7, 3.8], "600 K": [0.0037, 0.037, 0.35, 2.4], "900 K": [0.0022, 0.022, 0.22, 1.7]}}, "fermi_level_below_the_valence_band_top_eV": {"300 K": [-0.11, -0.05, 0.02, 0.11], "600 K": [-0.3, -0.18, -0.06, 0.07], "900 K": [-0.53, -0.35, -0.17, 0.02]}, "conductivity_mass_in_electron_masses": {"300 K": [1.9, 1.9, 2.2, 4.3], "600 K": [4.3, 4.3, 4.6, 6.6], "900 K": [7.2, 7.2, 7.4, 9.2]}, "seebeck_mass_in_electron_masses": {"300 K": [1.8, 1.8, 2.0, 2.6], "600 K": [2.4, 2.4, 2.4, 2.4], "900 K": [2.5, 2.5, 2.5, 2.5]}, "highest_power_factor_over_relaxation_time_1e10_W_per_m_K2_s": {"300 K": 5.4, "600 K": 8.0, "900 K": 9.1}, "doping_at_that_power_factor_per_cm3": {"300 K": 3e+20, "600 K": 4e+20, "900 K": 8e+20}, "seebeck_coefficient_at_that_power_factor_microvolt_per_K": {"300 K": 143, "600 K": 185, "900 K": 189}, "gap_of_these_bands_eV": 2.51}, "ground_state": {"method": "r²SCAN+rVV10", "program": "dft", "energy_above_hull_meV_per_atom": 0, "magnetic_order": "none"}, "notes_on_the_results": {"notes": ["The bands are r²SCAN's, corrected by a fit to HSE06's own levels at 35 k-points. Near the edges the fit misses a point that is left out of it by about 6 meV, on average.", "The bands have a gap of 2.51 eV, against a gap of 2.30 eV in r²SCAN with spin–orbit coupling.", "Within 0.3 eV of their top, the valence bands have maxima at Γ (one valley), at the zone-boundary point k = (0, 0.5, 0) (one valley, 0.07 eV lower), at the zone-boundary point k = (0, 0, 0.5) (one valley, 0.10 eV lower), at a point near k = (0, 0.28, 0) (2 valleys, 0.12 eV lower) and further off at other points. Here k is in the reciprocal axes of the conventional cell. Valleys with a barrier of under 15 meV between them count as one. Where two bands cross, the interpolation can make the crossing look like a valley.", "The sums count the calculated bands' states within 1.2 eV of the band edges, with BoltzTraP2's limit on the Fermi function's argument (fd._FD_XMAX) set to 60. For the second set, our script finds the mean squared velocity at each energy in bins of 0.005 meV, on up to eight randomly shifted k-meshes.", "BoltzTraP2 interpolated the bands from 184 k-points that symmetry leaves distinct, and misses further points near the edges by about 2 meV. The crystal's lattice planes lie up to 11.5 Å apart, so each k-point near a band edge was put on a line of 12 across the zone, at right angles to those planes. As a check, the sums were repeated with lines of half as many, and with a Fourier series that is smoother from one line to the next, each time with other random shifts. That changes the given tables of Seebeck coefficients and conductivities by 4% or less, with a coefficient's size taken as at least 86 μV/K and at most 500."]}, "run_times": {"this_property": ["r²SCAN single point, 2 runs (12 atoms): 14 s (16 k-points) and 22 s (72 k-points) on 4 vCPUs (AMD EPYC).", "r²SCAN single point with band energies (12 atoms, 16 k-points, bands at 42 k-points): 13 s on 16 vCPUs (AMD EPYC).", "r²SCAN single point with band energies (12 atoms, 16 k-points, bands at 4 k-points): 13 s on 4 vCPUs (AMD EPYC).", "r²SCAN+SOC single point with band energies, 6 runs (12 atoms, 16 k-points): from 12 s (bands at 20 k-points) to 35 s (bands at 5 k-points) on 16 vCPUs, summing to 2.2 min.", "Gaussian-process model of a hybrid's correction to the bands, 3 runs: 1 to 2 s each on 4 vCPUs (AMD EPYC), summing to 5 s.", "HSE06+SOC single point with band energies, 2 runs (12 atoms, 8 k-points, light settings): 3.0 min (bands at 12 k-points) and 3.7 min (bands at 18 k-points) on 32 vCPUs (Intel Xeon).", "r²SCAN+SOC single point with band energies, 2 runs (12 atoms, 16 k-points, bands at 59 k-points): 68 s to 1.9 min each on 16 vCPUs (Intel Xeon).", "BoltzTraP2, band interpolation and Boltzmann transport, 3 runs (12 atoms, 17 bands): from 10 s (184 irreducible k-points) to 15 s (135 irreducible k-points) on 4 vCPUs (Intel Xeon), summing to 38 s.", "BoltzTraP2, band interpolation and search for valleys (12 atoms, 17 bands, 72 irreducible k-points): 3 s on 4 vCPUs (Intel Xeon).", "Together these used 5.1 vCPU-hours."]}}